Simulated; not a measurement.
{"formula": "CaYAg2Ga4", "space_group": "Amm2", "property": "plasma frequency and Fermi velocity", "method": {"name": "r²SCAN", "program": "The DFT code and BoltzTraP2 26.3.1", "known_error": "In our tests on 28 metals, its plasma frequencies missed the measured ones by 13% in the median and were mostly too high, most of all in the magnets Fe and FeSn, at 1.7 and 2.6 times the measured."}, "notes": ["BoltzTraP2 interpolated the bands from 240 irreducible k-points. The sums over the Fermi surface are at 300 K, without spin–orbit coupling. The plasma frequency is Drude's, unscreened. All electrons are taken to have one mean free path λ, which isn't calculated. Correlations that make electrons heavier are left out."], "structure": {"cell": {"a": 6.636, "b": 4.552, "c": 10.376}, "sites": [["Ca", "2a", 0, 0, 0], ["Y", "2b", 0.5, 0, 0.1906], ["Ag", "2a", 0, 0, 0.2953], ["Ag", "2b", 0.5, 0, 0.8936], ["Ga", "4c", 0.196, 0, 0.7116], ["Ga", "4c", 0.3073, 0, 0.4748]], "relaxed_in": "r²SCAN", "starting_structure": "a calculated one from the Open Quantum Materials Database"}, "values": {"plasma_frequency_eV": 3.63, "rms_fermi_velocity_1e5_m_per_s": 6.11, "resistivity_times_mean_free_path_1e-16_ohm_m2": 24.6, "lowest_plasma_frequency_eV": 3.13, "highest_plasma_frequency_eV": 3.92, "resistivity_times_mean_free_path_along_best_axis_1e-16_ohm_m2": 20.9, "resistivity_times_mean_free_path_along_worst_axis_1e-16_ohm_m2": 32.3}, "ground_state": {"method": "r²SCAN", "program": "dft", "energy_above_hull_meV_per_atom": 48, "magnetic_order": "none"}, "notes_on_the_results": {"notes": ["The plasma frequency is 3.92 eV along c, 3.80 along b and 3.13 along a, with a root mean square of 3.63. On their own k-mesh, these sums have 0.27 states per eV and atom at the Fermi level.", "The resistivity times λ is 20.9 × 10⁻¹⁶ Ω m² along c, 23.2 along b and 32.3 along a, with a harmonic mean of 24.6."]}, "run_times": {"this_property": ["r²SCAN single point with band energies (8 atoms, 300 k-points, bands at 90 k-points): 34 s on 4 vCPUs (AMD EPYC).", "r²SCAN single point with band energies, 2 runs (8 atoms, 300 k-points): 20 s (bands at 240 k-points) and 20 s (bands at 320 k-points) on 16 vCPUs (AMD EPYC).", "BoltzTraP2, band interpolation and Boltzmann transport, 2 runs (8 atoms, 6 bands): 5 s (90 irreducible k-points) and 7 s (240 irreducible k-points) on 4 vCPUs (AMD EPYC).", "Together these used 14 vCPU-minutes."]}}